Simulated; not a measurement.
{"formula": "BaSr5O6", "space_group": "C2/m", "property": "relaxed structure and formation energy", "method": {"name": "r²SCAN", "program": "dft", "known_error": "On oxides and halides in our tests, it missed measured formation enthalpies by 0.07 eV per atom and volumes by 1% on average. Its competing phases and elements may have used one too. Put on one zero, their energies agreed within 0.13 meV per atom in nine of ten, but about one magnetic run in fifty ended in another state."}, "notes": ["A learned potential took the relaxation's first steps, and DFT finished it. No distortion of lower symmetry was looked for, except any that an order of spins or orbitals brings, so the crystal may be unstable against one.", "The hull is built from a list of measured and predicted phases of these elements, in the same method. Most of those were relaxed by a learned potential and then loosely by DFT, which in a few left the potential's cell as it was.", "A label such as Sr1 counts that element's sites, in the structure's order.", "The formation energy is relative to bcc Ba, fcc Sr (ferromagnetic in r²SCAN, unlike the real metal; the moments lower that metal by about 8 meV per Sr atom) and O₂ molecules.", "Our list of phases has no other structure of this formula, so none was compared.", "The gap in r²SCAN is typically 20 to 30% too narrow, by our tests."], "structure": {"cell": {"a": 6.405, "b": 11.094, "c": 6.397, "beta": 109.5}, "sites": [["Ba", "2a", 0, 0, 0], ["Sr", "2d", 0, 0.5, 0.5], ["Sr", "4g", 0, 0.3335, 0], ["Sr", "4h", 0, 0.1682, 0.5], ["O", "4i", 0.2595, 0, 0.7438], ["O", "8j", 0.2426, 0.3275, 0.7458]], "relaxed_in": "r²SCAN", "before_relaxation": {"source": "a calculated one from the Alexandria database", "space_group": "C2/m", "cell": {"a": 6.463, "b": 11.211, "c": 6.454, "beta": 109.37}, "sites": [["Ba", "2a", 0, 0, 0], ["Sr", "2d", 0, 0.5, 0.5], ["Sr", "4g", 0, 0.333, 0], ["Sr", "4h", 0, 0.1691, 0.5], ["O", "4i", 0.2599, 0, 0.7438], ["O", "8j", 0.2422, 0.3273, 0.7456]]}}, "values": {"formation_energy_eV_per_atom": -2.924, "energy_above_hull_meV_per_atom": 16, "cohesive_energy_eV_per_atom": 5.26, "band_gap_eV": 3.44, "gap_is_direct": true, "least_direct_gap_eV": 3.44, "density_g_per_cm3": 5.2, "volume_Å3_per_atom": 17.85, "magnetic_order": "none", "dimensions_of_bonding": 3, "is_polar": false, "nearest_neighbours_Å": {"Sr–O": 2.53, "Ba–O": 2.69}, "neighbours": {"Ba": "6 O (4 at 2.69 and 2 at 2.70 Å) [BaO₆ octahedron]", "Sr1": "6 O (2 at 2.53 and 4 at 2.63 Å) [SrO₆ octahedron, angles 87 to 93°]", "Sr2": "6 O at 2.60 Å [SrO₆ octahedron]", "Sr3": "6 O (2 at 2.53, 2 at 2.63 and 2 at 2.64 Å) [SrO₆ octahedron]", "O1": "5 Sr (1 at 2.53, 2 at 2.60 and 2 at 2.64 Å) and 1 Ba at 2.70 Å", "O2": "5 Sr (1 at 2.53, 2 at 2.60 and 2 at 2.63 Å) and 1 Ba at 2.69 Å"}, "shortest_distances_of_other_pairs_Å": {"Sr–Sr": 3.68, "Ba–Sr": 3.69}, "lowest_mixture_of_other_formulas": [{"formula": "SrO", "space_group": "Fm-3m", "share_of_atoms": 0.833, "formation_energy_eV_per_atom": -2.976, "structure_is_from": "the Materials Project"}, {"formula": "BaO", "space_group": "Fm-3m", "share_of_atoms": 0.167, "formation_energy_eV_per_atom": -2.759, "structure_is_from": "the Materials Project"}], "energy_above_that_mixture_meV_per_atom": 16}, "notes_on_the_results": {"notes": ["Through its 6 O, Ba shares edges with 12 Sr, and corners with 6 Sr. Through their 6 O, Sr1 and Sr3 each share edges with 2 Ba and 10 Sr, and corners with 2 Ba and 4 Sr (Sr–O–Sr 176 to 177°). Through its 6 O, Sr2 shares edges with 3 Ba and 9 Sr, and corners with 6 Sr (Sr–O–Sr 176 to 177°).", "The relaxed crystal is itself among the listed phases, one from Alexandria.", "No moments survive from a start with parallel spins.", "The band gap is direct, at the zone-boundary point k = (0.5, 0.5, −0.5). The conduction bands are as low at the zone-boundary point k = (0, 1, 0), to within 0.01 eV. Here k is in the reciprocal axes of the conventional cell."]}, "run_times": {"relaxation_and_ground_state": ["The learned potential PET-MAD, first guess at the structure, which DFT may not use (12 atoms): 13 s on 4 vCPUs (Intel Xeon).", "r²SCAN single point, 2 runs (12 atoms): 11 s (36 k-points, spin-polarised) and 18 s (192 k-points) on 4 vCPUs (AMD EPYC).", "r²SCAN relaxation (12 atoms, 36 k-points, 4 steps): 11 s on 4 vCPUs (AMD EPYC).", "r²SCAN single point with band energies (12 atoms, 36 k-points, bands at 119 k-points): 10 s on 16 vCPUs (AMD EPYC).", "r²SCAN single point with band energies, 2 runs (12 atoms, 36 k-points): 14 s (bands at 58 k-points) and 14 s (bands at 44 k-points) on 4 vCPUs (AMD EPYC).", "Together these used 8.1 vCPU-minutes."]}}